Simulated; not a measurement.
{"formula": "La2PdAl4Ge2", "space_group": "I4/mmm", "property": "plasma frequency and Fermi velocity", "method": {"name": "r²SCAN", "program": "The DFT code and BoltzTraP2 26.3.1", "known_error": "In our tests on 28 metals, its plasma frequencies missed the measured ones by 13% in the median and were mostly too high, most of all in the magnets Fe and FeSn, at 1.7 and 2.6 times the measured."}, "notes": ["BoltzTraP2 interpolated the bands from 264 irreducible k-points. The sums over the Fermi surface are at 300 K, without spin–orbit coupling. The plasma frequency is Drude's, unscreened. All electrons are taken to have one mean free path λ, which isn't calculated. Correlations that make electrons heavier are left out."], "structure": {"cell": {"a": 4.34, "c": 20.093}, "sites": [["La", "4e", 0, 0, 0.1841], ["Pd", "2a", 0, 0, 0], ["Al", "8g", 0, 0.5, 0.0674], ["Ge", "4e", 0, 0, 0.3443]], "relaxed_in": "r²SCAN", "starting_structure": "a calculated one, made by putting other elements into a structure from the Materials Project or the Crystallography Open Database and relaxing it with the learned potential PET-OMat"}, "values": {"plasma_frequency_eV": 3.64, "rms_fermi_velocity_1e5_m_per_s": 4.92, "resistivity_times_mean_free_path_1e-16_ohm_m2": 19.1, "lowest_plasma_frequency_eV": 1.95, "highest_plasma_frequency_eV": 4.24, "resistivity_times_mean_free_path_along_best_axis_1e-16_ohm_m2": 14.3, "resistivity_times_mean_free_path_along_worst_axis_1e-16_ohm_m2": 57.7}, "ground_state": {"method": "r²SCAN", "program": "dft", "energy_above_hull_meV_per_atom": 36, "magnetic_order": "none"}, "notes_on_the_results": {"notes": ["The plasma frequency is 4.24 eV in the ab plane and 1.95 along c, with a root mean square of 3.64. On their own k-mesh, these sums have 0.44 states per eV and atom at the Fermi level.", "The resistivity times λ is 14.3 × 10⁻¹⁶ Ω m² in the ab plane and 57.7 along c, with a harmonic mean of 19.1."]}, "run_times": {"this_property": ["r²SCAN single point with band energies, 2 runs (9 atoms, 243 k-points): 15 s (bands at 60 k-points) and 17 s (bands at 108 k-points) on 4 vCPUs (AMD EPYC).", "r²SCAN single point with band energies, 3 runs (9 atoms, 243 k-points): from 10 s (bands at 264 k-points) to 19 s (bands at 320 k-points) on 16 vCPUs (AMD EPYC), summing to 44 s.", "BoltzTraP2, band interpolation and Boltzmann transport, 3 runs (9 atoms, 4 bands): from 3 s (264 irreducible k-points) to 4 s (108 irreducible k-points) on 4 vCPUs (AMD EPYC), summing to 11 s.", "Together these used 15 vCPU-minutes."]}}